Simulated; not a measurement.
{"material": "amorphous SiO₂/largely crystalline HfO₂ with an oxide layer of 75% Yb and 25% Ti", "family": "dipole layers between amorphous silica and largely crystalline hafnia", "design": {"dopant": "Ti", "codopant": "Yb", "share": 75}, "added_cations_1e14_per_cm2": {"Ti": 1.81, "Yb": 5.44}, "method": "Learned potentials made this structure. NEP89 quenched the two films, and PET-MAD relaxed them, and then, with every mass set to 25 u, melted the middle of the stack at 5000 K, held it at 3200 K for 4.5 ps, cooled it to 1400 K in 9 ps and then to 100 K, and relaxed it. r²SCAN in VASP at 420 eV (PAW, Γ point, dipole correction) then relaxed it for up to 12 steps, towards 0.12 eV/Å. Atoms tagged 0 stayed where the potentials put them, and those tagged 2 moved as one body. A threshold shift is the vacuum step of a blank, which is the same stack with a layer of HfO₂, less this stack's. The learned potential is poor for open 4f shells, so it melted Lu in place of Yb, and only the DFT relaxation tells the two apart. There Yb is trivalent, with its 4f electrons held in the core, so their levels are left out of the gap. Our DFT code has no PAW file of Eu, Gd or Yb with 4f in the core, so VASP calculated these cells. The undoped ones are our DFT code's.", "check_against_measurements": "This method missed its check: for six elements, differences between mean shifts were 0.32 V off, where 0.25 was allowed and predicting no change gives 0.44. That supports a large change's direction, and not its size. The other quantities are unchecked. Measured with Ti alone, in other stacks: about +0.25 V for 1 nm of its oxide (Maeng et al., Applied Physics Letters 96, 082905, 2010). No measured shift was compared for Yb.", "limits": "There is no silicon channel, gate metal or fixed charge, and the layer was put at the interface by hand. The potentials have no explicit long-range electrostatics. PET-MAD's energies favour large dipoles more than r²SCAN's do, so it probably exaggerates differences between layers. The slab's free faces can set its gap. The melt's height is fixed by an assumed volume for each oxide, which the added thickness mostly repeats.", "note": "This is one small glass. Its step scatters from glass to glass by 0.6 to 1.2 V, depending on the layer, so only the mean of many is a prediction. A state's shares are of its weight inside VASP's PAW spheres, and another division would give other shares.", "zero_of_the_shifts": "The blank only adds HfO₂ to HfO₂, which should shift nothing, yet its vacuum step lies 0.26 ± 0.05 V from that of the stack with no layer, for an unknown cause. So the zero of these shifts is unsure by about that much, and those from the blank were mostly more negative than the measured ones. This layer's mean shift is negative from the blank and positive from the stack with no layer, so the calculation doesn't show which way it moves a threshold.", "threshold_shift_of_all_cells_V": {"mean": -0.137, "standard_error": 0.068, "cells": 126, "mean_from_the_stack_with_no_layer": 0.123}, "r2SCAN": {"vacuum_step_hafnia_less_silica_eV": -2.755, "slab_gap_eV": 3.432, "highest_filled_state_shares": {"O": 0.95, "Si": 0.0, "Hf": 0.0, "Ti": 0.0, "Yb": 0.05}, "lowest_empty_state_shares": {"O": 0.1, "Si": 0.0, "Hf": 0.06, "Ti": 0.81, "Yb": 0.03}, "threshold_shift_V": 0.81, "largest_force_left_eV_per_angstrom": 0.097, "dopants": {"Ti": {"effective_coordination_number": 4.08, "oxygen_bond_angstrom": 1.855, "share_of_its_oxygens_on_Si": 0.33, "share_of_its_oxygens_on_Hf": 0.44}, "Yb": {"effective_coordination_number": 5.17, "oxygen_bond_angstrom": 2.181, "share_of_its_oxygens_on_Si": 0.54, "share_of_its_oxygens_on_Hf": 0.57}}, "Si_O_Si_bridges": 40, "oxygens_on_one_Si": 16, "O_O_bonds": 0}, "structure_from_the_learned_potentials": {"cell_angstrom": [10.5, 10.5, 29.0], "elements": "O O O O O Si Si O Si Si Si Si O O O O O O Si O O O Si O Si Si O Si Si O O O O O O Si O O O O Si O O O O Si Si Si O O O Si Si Si O O O O O O O Si O O O Si O O Si Si O O Hf Hf O Hf Hf O Hf O O O O O Hf O O O O Hf O O Hf Hf Hf Hf Hf O Hf O O Hf Hf O O O O O O O O Hf O O Hf O Hf O O O O O Hf O O Hf O O O O O Hf O O O O Hf O Hf O O O Hf O Ti Yb O O O O O Yb O O O O Yb O Yb Yb Ti Yb O O O", "tags": "111000101010110100111100010011000101110011101011010100111101110001110000212121122211121111122121111122212111222222222221211111122122211121121222111111111111111111111", "positions_angstrom": [[7.568, 0.541, 10.054], [1.065, 7.918, 9.524], [9.448, 8.682, 13.101], [3.056, 2.138, 5.314], [9.836, 2.84, 7.606], [6.588, 8.017, 8.563], [2.488, 6.674, 15.213], [6.633, 6.939, 7.359], [2.649, 8.244, 9.327], [5.746, 5.693, 6.871], [6.17, 3.554, 11.244], [9.728, 3.36, 6.052], [9.386, 9.384, 10.466], [3.821, 4.519, 18.262], [7.892, 8.933, 8.409], [2.9, 0.854, 11.064], [4.562, 0.267, 6.481], [6.863, 2.815, 7.546], [7.665, 6.225, 10.784], [0.992, 2.284, 12.326], [6.842, 2.168, 11.87], [6.623, 7.176, 9.937], [1.737, 2.535, 6.147], [1.404, 1.349, 7.223], [3.181, 6.99, 6.727], [0.269, 6.523, 9.875], [0.522, 5.616, 8.556], [4.098, 9.515, 7.348], [9.802, 9.779, 11.976], [4.013, 9.773, 13.015], [2.936, 9.624, 8.499], [5.341, 8.984, 8.237], [10.031, 4.957, 6.177], [0.853, 10.203, 11.804], [1.696, 6.51, 6.325], [1.33, 1.119, 11.171], [3.343, 8.614, 10.754], [0.358, 5.33, 18.252], [3.284, 7.019, 8.361], [5.412, 4.876, 8.232], [3.835, 10.043, 11.42], [0.596, 1.566, 9.77], [7.304, 4.612, 10.695], [1.871, 3.975, 6.916], [5.172, 4.174, 12.323], [6.883, 3.196, 5.952], [1.104, 5.807, 12.834], [1.741, 3.047, 13.62], [3.531, 8.483, 6.225], [10.152, 5.47, 13.442], [0.426, 2.668, 5.192], [7.308, 4.22, 15.469], [5.512, 3.273, 8.347], [0.095, 1.511, 8.179], [7.529, 6.628, 12.297], [1.921, 5.255, 15.752], [1.034, 6.038, 11.235], [1.869, 6.968, 13.72], [6.562, 4.777, 5.822], [5.209, 0.093, 10.773], [6.486, 5.532, 17.85], [8.593, 10.094, 9.244], [9.449, 0.382, 8.081], [4.343, 6.039, 6.146], [8.344, 2.953, 5.344], [6.619, 0.592, 11.391], [5.442, 2.943, 9.907], [8.596, 3.798, 16.405], [0.892, 5.282, 7.017], [4.426, 1.811, 6.105], [4.299, 2.592, 7.528], [5.72, 2.302, 5.256], [7.379, 1.78, 23.378], [0.244, 0.026, 19.488], [2.126, 0.636, 23.798], [0.372, 6.516, 19.814], [3.878, 1.786, 23.378], [8.722, 6.999, 19.579], [7.406, 1.471, 19.809], [2.123, 5.89, 23.806], [0.375, 3.04, 21.799], [9.126, 8.329, 23.747], [5.994, 6.973, 20.002], [0.087, 0.246, 17.579], [0.456, 3.412, 19.49], [5.63, 0.636, 23.801], [4.276, 7.208, 17.944], [6.727, 8.525, 17.651], [4.112, 6.36, 15.146], [7.428, 5.356, 19.629], [9.356, 4.607, 20.225], [0.373, 5.565, 21.991], [3.873, 7.04, 23.376], [3.534, 0.971, 19.79], [9.126, 9.697, 22.269], [0.137, 4.608, 16.293], [5.738, 7.191, 16.373], [5.56, 4.531, 20.201], [9.264, 1.666, 17.063], [8.914, 9.8, 20.139], [9.123, 5.888, 23.809], [0.375, 1.782, 23.379], [5.627, 9.701, 22.273], [7.401, 3.315, 18.976], [5.625, 5.892, 23.805], [2.332, 7.066, 19.735], [7.022, 5.829, 15.367], [3.67, 10.445, 18.134], [7.378, 0.314, 21.981], [5.625, 3.078, 23.753], [9.127, 3.074, 23.761], [2.125, 9.703, 22.269], [2.122, 8.331, 23.742], [0.375, 8.291, 21.789], [7.376, 7.037, 23.378], [0.375, 0.318, 21.983], [9.125, 4.447, 22.286], [7.385, 3.037, 21.8], [5.622, 8.332, 23.748], [3.115, 2.551, 14.231], [3.876, 8.292, 21.79], [7.621, 3.756, 13.98], [5.534, 3.678, 18.033], [4.603, 8.936, 15.916], [2.142, 9.852, 20.132], [7.256, 8.466, 19.603], [9.5, 1.763, 19.607], [7.38, 8.286, 21.791], [3.875, 5.564, 21.993], [5.25, 1.86, 18.995], [3.879, 0.318, 21.985], [5.626, 4.452, 22.283], [2.128, 3.077, 23.753], [7.59, 0.833, 17.919], [0.363, 8.299, 18.556], [0.294, 2.955, 17.5], [0.374, 7.039, 23.375], [1.748, 1.778, 19.599], [4.08, 6.003, 19.568], [9.124, 0.631, 23.799], [5.994, 10.102, 20.065], [7.378, 5.564, 21.992], [2.123, 4.45, 22.282], [3.878, 3.04, 21.796], [10.422, 8.038, 16.681], [2.674, 8.543, 18.162], [9.175, 6.484, 10.154], [6.137, 0.388, 15.237], [8.975, 1.385, 15.166], [6.712, 10.153, 12.727], [0.465, 3.174, 14.641], [8.18, 10.101, 14.341], [1.839, 7.864, 16.203], [9.317, 9.04, 15.858], [1.87, 4.619, 20.24], [6.725, 8.275, 14.692], [5.66, 10.389, 17.269], [9.795, 6.468, 16.058], [9.23, 2.603, 13.387], [8.528, 6.872, 14.008], [5.352, 9.553, 14.283], [4.384, 4.224, 14.179], [5.836, 3.574, 15.973], [9.114, 0.649, 12.565], [2.166, 4.541, 13.047]]}, "structure_after_r2SCAN": {"cell_angstrom": [10.5, 10.5, 29.0], "elements": "O O O O O Si Si O Si Si Si Si O O O O O O Si O O O Si O Si Si O Si Si O O O O O O Si O O O O Si O O O O Si Si Si O O O Si Si Si O O O O O O O Si O O O Si O O Si Si O O Hf Hf O Hf Hf O Hf O O O O O Hf O O O O Hf O O Hf Hf Hf Hf Hf O Hf O O Hf Hf O O O O O O O O Hf O O Hf O Hf O O O O O Hf O O Hf O O O O O Hf O O O O Hf O Hf O O O Hf O Ti Yb O O O O O Yb O O O O Yb O Yb Yb Ti Yb O O O", "tags": "111000101010110100111100010011000101110011101011010100111101110001110000212121122211121111122121111122212111222222222221211111122122211121121222111111111111111111111", "positions_angstrom": [[7.644, 0.614, 9.992], [1.078, 7.936, 9.521], [9.573, 8.822, 13.054], [3.056, 2.138, 5.314], [9.836, 2.84, 7.606], [6.588, 8.017, 8.563], [2.68, 6.948, 14.98], [6.633, 6.939, 7.359], [2.663, 8.243, 9.32], [5.746, 5.693, 6.871], [6.218, 3.593, 11.198], [9.728, 3.36, 6.052], [9.447, 9.412, 10.424], [4.04, 4.814, 17.964], [7.892, 8.933, 8.409], [3.0, 0.896, 10.889], [4.562, 0.267, 6.481], [6.863, 2.815, 7.546], [7.681, 6.232, 10.692], [1.183, 2.357, 12.22], [6.847, 2.196, 11.827], [6.579, 7.185, 9.94], [1.737, 2.535, 6.147], [1.404, 1.349, 7.223], [3.181, 6.99, 6.727], [0.236, 6.564, 9.82], [0.522, 5.616, 8.556], [4.098, 9.515, 7.348], [9.92, 9.874, 11.889], [4.083, 9.921, 12.902], [2.936, 9.624, 8.499], [5.341, 8.984, 8.237], [10.031, 4.957, 6.177], [0.978, 10.261, 11.729], [1.696, 6.51, 6.325], [1.445, 1.172, 11.075], [3.388, 8.621, 10.731], [0.582, 5.699, 17.916], [3.284, 7.019, 8.361], [5.412, 4.876, 8.232], [3.904, 10.082, 11.293], [0.606, 1.612, 9.75], [7.358, 4.616, 10.601], [1.871, 3.975, 6.916], [5.259, 4.293, 12.26], [6.883, 3.196, 5.952], [1.234, 5.927, 12.784], [1.917, 3.148, 13.496], [3.531, 8.483, 6.225], [10.382, 5.636, 13.646], [0.426, 2.668, 5.192], [7.454, 4.402, 15.174], [5.512, 3.273, 8.347], [0.095, 1.511, 8.179], [7.69, 6.63, 12.211], [2.119, 5.517, 15.512], [0.897, 6.052, 11.221], [2.081, 7.156, 13.464], [6.562, 4.777, 5.822], [5.291, 0.083, 10.641], [6.678, 5.817, 17.542], [8.611, 10.093, 9.217], [9.449, 0.382, 8.081], [4.343, 6.039, 6.146], [8.344, 2.953, 5.344], [6.663, 0.647, 11.283], [5.444, 2.95, 9.907], [8.763, 4.066, 16.119], [0.892, 5.282, 7.017], [4.426, 1.811, 6.105], [4.299, 2.592, 7.528], [5.72, 2.302, 5.256], [7.611, 2.111, 23.022], [0.482, 0.373, 19.169], [2.358, 0.968, 23.441], [0.61, 6.848, 19.475], [4.111, 2.118, 23.021], [8.947, 7.32, 19.216], [7.651, 1.789, 19.499], [2.355, 6.221, 23.449], [0.608, 3.371, 21.442], [9.358, 8.661, 23.39], [6.246, 7.271, 19.68], [0.343, 0.629, 17.291], [0.68, 3.76, 19.138], [5.863, 0.967, 23.444], [4.482, 7.491, 17.687], [6.913, 8.818, 17.372], [4.299, 6.65, 14.942], [7.66, 5.682, 19.287], [9.589, 4.939, 19.889], [0.606, 5.896, 21.634], [4.106, 7.371, 23.019], [3.73, 1.312, 19.465], [9.359, 10.029, 21.912], [0.273, 4.941, 15.924], [5.929, 7.421, 16.151], [5.788, 4.848, 19.873], [9.48, 2.002, 16.793], [9.141, 10.147, 19.811], [9.356, 6.219, 23.452], [0.608, 2.114, 23.022], [5.86, 10.032, 21.916], [7.622, 3.633, 18.68], [5.858, 6.223, 23.448], [2.554, 7.396, 19.415], [7.09, 5.992, 15.082], [3.877, 10.796, 17.827], [7.611, 0.646, 21.624], [5.858, 3.41, 23.396], [9.359, 3.406, 23.404], [2.358, 10.035, 21.912], [2.355, 8.662, 23.385], [0.607, 8.622, 21.432], [7.609, 7.368, 23.021], [0.607, 0.649, 21.626], [9.358, 4.778, 21.929], [7.618, 3.369, 21.443], [5.854, 8.664, 23.391], [3.295, 2.712, 14.136], [4.109, 8.623, 21.433], [7.823, 3.929, 13.706], [5.742, 3.956, 17.786], [4.756, 9.189, 15.758], [2.379, 10.194, 19.81], [7.494, 8.768, 19.274], [9.725, 2.108, 19.271], [7.613, 8.618, 21.434], [4.107, 5.896, 21.636], [5.481, 2.157, 18.754], [4.112, 0.649, 21.628], [5.858, 4.784, 21.926], [2.36, 3.409, 23.396], [7.803, 1.146, 17.63], [0.613, 8.663, 18.292], [0.47, 3.333, 17.188], [0.606, 7.37, 23.018], [1.951, 2.118, 19.27], [4.271, 6.301, 19.264], [9.357, 0.963, 23.442], [6.223, 10.382, 19.751], [7.61, 5.895, 21.635], [2.355, 4.782, 21.925], [4.11, 3.371, 21.439], [10.591, 8.325, 16.468], [2.921, 8.875, 17.823], [9.136, 6.547, 9.991], [6.296, 0.618, 14.99], [9.091, 1.622, 14.947], [6.827, 10.174, 12.582], [0.632, 3.303, 14.484], [8.29, 10.318, 14.216], [2.011, 8.14, 15.929], [9.459, 9.399, 15.776], [2.111, 4.948, 19.904], [6.897, 8.47, 14.56], [5.868, 10.688, 17.019], [9.853, 6.786, 15.888], [9.417, 2.741, 13.186], [8.622, 7.068, 13.895], [5.477, 9.736, 14.1], [4.468, 4.457, 14.089], [6.016, 3.748, 15.744], [9.242, 0.77, 12.418], [2.292, 4.656, 12.909]]}, "run_times": ["melt and quench of 2 cells with the learned potential PET-MAD, 64 runs (165 atoms): 2,220 to 6,643 s each on 4 vCPUs (AMD EPYC, Intel Xeon).", "r²SCAN relaxation in VASP, 127 runs (165 atoms): 1,233 to 15,288 s each on 16 vCPUs (AMD EPYC, Intel Xeon).", "HSE06 single point in VASP, 4 runs (165 atoms): 1,239 to 1,842 s each on 16 vCPUs (AMD EPYC, Intel Xeon)."]}